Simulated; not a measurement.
{"formula": "LaC2BrO6", "space_group": "C2/c", "property": "spin–orbit splittings at the band edges", "method": {"name": "r²SCAN with spin–orbit coupling", "program": "dft", "known_error": "In our tests on 11 semiconductors with no atom heavier than tellurium, r²SCAN's split-off energies were typically 5% under the measured ones (in Carrier and Wei, arXiv:cond-mat/0403409), while its gaps are usually too narrow, and its spin splittings have had only one test against measurement (Sakano et al., arXiv:1205.3005)."}, "notes": ["The bands, and so the gap, were made self-consistent with spin–orbit coupling, with no atom moved.", "The crystal has an inversion, which with time reversal keeps every level twofold, so no band's spins are split.", "Coordinates of k are in the reciprocal axes of the conventional cell.", "The remaining notes are on the crystal's structure and ground state.", "The gap in r²SCAN is typically 20 to 30% too narrow, by our tests."], "structure": {"cell": {"a": 9.691, "b": 9.316, "c": 7.907, "beta": 124.8}, "sites": [["La", "4e", 0, 0.0763, 0.25], ["C", "8f", 0.2371, 0.3605, 0.2086], ["Br", "4e", 0, 0.6018, 0.25], ["O", "8f", 0.1335, 0.0875, 0.6248], ["O", "8f", 0.142, 0.2688, 0.2044], ["O", "8f", 0.22, 0.4151, 0.0436]], "relaxed_in": "r²SCAN", "starting_structure": "a calculated one from the Alexandria database"}, "values": {"r²SCAN_gap_without_the_coupling_eV": 3.79, "r²SCAN_gap_with_the_coupling_eV": 3.75, "valence_top_at": "near k = (0.33, 0, 0.17)", "conduction_bottom_at": "near k = (0.29, 0.04, −0.31)", "valence_spin_splitting_meV": 0, "valence_spin_splitting_coefficient_α_eV_Å": 0, "conduction_spin_splitting_meV": 0, "conduction_spin_splitting_coefficient_α_eV_Å": 0}, "ground_state": {"method": "r²SCAN", "program": "dft", "energy_above_hull_meV_per_atom": 63, "magnetic_order": "none"}, "notes_on_the_results": {"notes": ["Without the coupling, neither edge is a threefold level that lies clear of the other bands, so no split-off energy is given."]}, "run_times": {"this_property": ["r²SCAN+SOC single point with band energies (20 atoms, 32 k-points, with a search for the band edges over many further k-points): 11 s on 16 vCPUs (AMD EPYC)."]}}